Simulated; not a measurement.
{"property": "core-level binding energies and their shifts (XPS)", "surface": "bare 4H-SiC(11-20)", "species": "HCl (hydrogen chloride), after a reaction on the surface. It is split into Cl (bonded to the surface's Si) and H (bonded to the surface's C). Within the adsorbate 1 Cl–H bond opened.", "structure_from": "r²SCAN+rVV10 in our DFT code relaxed it, after a search with a learned potential. That search was for the whole adsorbate and met this product on the way, so other products may lie lower, and the barrier to it wasn't calculated. In that functional it lies at -3.34 eV from the clean slab and the free adsorbate.", "series": ["Core levels of the products of the adsorption of the hydrides of Si, P, S and Cl on bare 4H-SiC(11-20), changing the element", "Core levels of the products of the adsorption of the hydrogen halides on bare 4H-SiC(11-20), changing the halogen", "Core levels of the products of the adsorption of HCl on the bare nonpolar faces of hexagonal semiconductors, changing the compound"], "slab": "The slab was cut from the bulk crystal, with 7 atomic layers and a bare, relaxed back. The lowest 3 are held. The best arrangements from annealing with the learned potential PET-MAD-S were at most 0.01 eV lower in DFT. Here its cell has 56 Si, 56 C, Cl and H in all, on 1.07 nm², which makes 0.93 of the added species per nm².", "definition": "A binding energy is the energy that takes one electron out of that atom's core shell, with the other electrons relaxed and the nuclei held, as in the main line of an X-ray photoelectron spectrum (XPS). It counts from the clean face's vacuum level, with the substrate's own lines held where they are on the clean face, as spectra are aligned in practice. A measured spectrum counts from the sample's Fermi level, and so lies several eV lower, so it's the distances between the lines here, the substrate's included, that compare with one. A shift is this line less the other, so that a positive one is a higher binding energy. Its initial-state part is the change in the depth of the shell's Kohn–Sham level without a hole, and its final-state part is the rest, which is negative where the hole is better screened. Satellites, multiplets and vibrations are left out.", "method": "Plane-wave PAW DFT in VASP 6.6.1, in r²SCAN, HSE06 and PBEsol, all on that one structure, with a cutoff of 450 eV, real-space projectors, Gaussian smearing of 0.05 eV, a shifted 2×2 mesh, and the Coulomb kernel cut off across the vacuum. The PAW files are Si_GW, C, Cl_GW and H. Each energy is the difference of two self-consistent total energies, with and without the hole (ΔSCF). The hole is spherical and has no spin, and the rest of the core is frozen. The runs have no spin. The electron leaves the slab. Our own classical correction turns the thin slab, with a hole in every cell, into a thick solid with one hole. It treats the hole as a charge in a layered dielectric (after Komsa and Pasquarello, Phys. Rev. Lett. 110, 095505, 2013), whose permittivity is the slab's own answer to a field in r²SCAN. With a hole the bands' fillings are held, with few or no empty bands, so VASP's warnings of too few bands and of their order are expected. The energy is minimised until a step gains under 3 meV, or for at most 16 steps (twice, if those still gain over 30), in PBEsol from the ground state's orbitals, and then in each other functional from the last one's. That aims at the state which grows out of the ground state, though where the hole pulls an empty level down, electrons can drift into it. HSE06 took one point of that mesh, plus r²SCAN's change from there to the whole mesh. Charges are Bader's, from critic2, and count the hole's own. They're only a rough guide to a shift, since a hole makes its atom's basin swell, and the border between two atoms of one element moves easily. So a species' gain of Bader electrons overstates what the hole draws from the slab, most of all where its atom is bonded to the surface. A bond here is a distance within about 0.4 Å of the sum of two covalent radii.", "scale": "The calculation gives only differences, so each functional is made to match one measured line of each element, which no shift depends on: Cl 2p3/2 at 207.39 eV in HCl gas (as given by Beach, 1985); Si 2p3/2 at 107.1 eV in SiH4 gas (our estimate from the 107.3 eV that Ozaki et al., 2016 give for Si 2p, which we take for the doublet's centre); C 1s at 290.84 eV in CH4 gas (as given by Wang and Chong, 2025).", "known_errors": "Our lab check was on bare and ended faces of Si, Ge, diamond and SiC, small organic molecules on Si and Ge, and bare III–V faces. r²SCAN missed 31 measured shifts between two lines of one element in one sample by 0.12 eV on average, or 25% of their mean size (HSE06 by 0.12 eV and PBEsol by 0.14 eV), and by 0.6 at most, and had the right sign in 24 of the 25 of 0.2 eV or more. It missed 6 distances between lines of unlike elements by 0.17 eV on average, or 0.06% (HSE06 by 0.16 eV and PBEsol by 0.24 eV), and by 0.3 at most. In a change of those from one species or surface to another it missed by 0.23 eV, or 25% of the changes' mean size. That met our own marks. On the molecules by which we chose the PAW files, r²SCAN's shifts differed on average from those of all-electron PySCF, whose whole core relaxes, by 0.09 eV for Cl (3%; 7 molecules; 0.03 eV in the final-state part alone), 0.18 eV for Si (7%; 6 molecules; 0.11 eV in the final-state part alone) and 0.05 eV for C (1%; 10 molecules; 0.03 eV in the final-state part alone). In tests on a few insulators and semiconductors, a line moved by 0.03 eV on average and 0.16 at most with the holes twice as far apart, at the same coverage (21 holes, in PBEsol); by 0.03 eV on average and 0.10 at most with a thicker slab (9 holes, in PBEsol); by 0.01 eV on average and 0.08 at most with a finer k-mesh (15 holes, in PBEsol); by 0.03 eV on average and 0.13 at most with a cutoff of 600 eV and exact projectors (9 holes, in r²SCAN). Between our thin slabs of one compound, the distance of the substrate's own lines from each other varies by up to about 0.4 eV (0.7 in SrTiO₃). No shift of a surface species from a free molecule was checked against measurements, and such a one also has the error of the face's vacuum level. The lines are for this coverage, and include the field of the species in the other cells. In three PBEsol tests outside metals, a quarter of the coverage moved a line by 0.14 to 0.37 eV, or 14 to 27% of the species' change to the vacuum level. A line also depends on its structure: bonds 0.02 Å shorter moved one molecule's Hf 4f by 0.22 eV.", "substrate": {"about": "Its own lines are of a hole on one atom near the clean slab's middle, which is only 5 Å under its outermost atoms, moved by their initial-state shifts to the mean of that element's atoms there.", "binding_energy_eV": {"Si 2p3/2": {"r²SCAN": 105.53, "HSE06": 105.56, "PBEsol": 105.57}, "C 1s": {"r²SCAN": 287.81, "HSE06": 287.9, "PBEsol": 288.1}}, "standard_deviation_of_those_atoms'_levels_in_r²SCAN_eV": {"Si": 0.1, "C": 0.08}, "electronic_permittivity_in_the_slab's_middle_in_r²SCAN": 7.4, "change_of_the_vacuum_level_from_the_clean_face's_in_r²SCAN_eV": 0.1}, "lines": [{"line": "Cl 2p3/2", "atom": "Cl1", "which_is": "Cl, bonded to Si of the surface", "atoms_like_it_with_itself": 1, "bond_lengths_ang": {"surface Si": [2.09]}, "height_over_the_clean_face's_outermost_heavy_atom_ang": 1.8, "binding_energy_eV": {"r²SCAN": 204.06, "HSE06": 204.01, "PBEsol": 204.11}, "shifts": [{"from": "free HCl's Cl bonded to H", "eV": {"r²SCAN": -3.33, "HSE06": -3.38, "PBEsol": -3.28}, "initial-state_part_in_r²SCAN_eV": -0.52, "final-state_part_in_r²SCAN_eV": -2.81}], "in_r²SCAN": {"bader_charge_without_and_with_the_hole_e": [-0.78, -0.01], "species'_gain_of_bader_electrons_with_the_hole": 0.23, "correction_for_the_hole's_images_already_included_eV": 3.12}}, {"line": "Si 2p3/2", "atom": "Si2", "which_is": "surface Si bonded to 3 C, and to Cl of the species", "atoms_like_it_with_itself": 1, "bond_lengths_ang": {"C": [1.81, 1.82, 1.95], "species Cl": [2.09]}, "height_over_the_clean_face's_outermost_heavy_atom_ang": 0.0, "binding_energy_eV": {"r²SCAN": 105.63, "HSE06": 105.66, "PBEsol": 105.64}, "shifts": [{"from": "the substrate's own line", "eV": {"r²SCAN": 0.1, "HSE06": 0.09, "PBEsol": 0.07}, "initial-state_part_in_r²SCAN_eV": -0.12, "final-state_part_in_r²SCAN_eV": 0.22}], "in_r²SCAN": {"bader_charge_without_and_with_the_hole_e": [2.8, 1.98], "correction_for_the_hole's_images_already_included_eV": 2.85}}, {"line": "C 1s", "atom": "C3", "which_is": "surface C bonded to H and 3 Si", "atoms_like_it_with_itself": 1, "bond_lengths_ang": {"H": [1.09], "Si": [1.82, 1.84, 1.98]}, "height_over_the_clean_face's_outermost_heavy_atom_ang": 0.0, "binding_energy_eV": {"r²SCAN": 288.81, "HSE06": 288.9, "PBEsol": 288.97}, "shifts": [{"from": "the substrate's own line", "eV": {"r²SCAN": 1.0, "HSE06": 1.0, "PBEsol": 0.87}, "initial-state_part_in_r²SCAN_eV": 0.74, "final-state_part_in_r²SCAN_eV": 0.26}], "in_r²SCAN": {"bader_charge_without_and_with_the_hole_e": [-2.15, -2.08], "correction_for_the_hole's_images_already_included_eV": 2.79}}], "agreement_of_the_functionals": {"shifts_whose_sign_they_agree_on": 2, "shifts_whose_sign_they_disagree_on": 0, "other_shifts_within_0.1_eV_of_zero_in_one_or_more": 1, "their_mean_span": "0.08 eV, or 6% of the shifts' mean size"}, "clean_face's_top_atoms'_binding_energies_in_r²SCAN_eV": ["C bonded to 3 Si, 0.0 Å deep: 287.25", "Si bonded to 3 C, 0.3 Å deep: 105.29", "Si bonded to 4 C, 1.5 Å deep: 105.42", "C bonded to 4 Si, 1.5 Å deep: 287.97"], "structure": {"about": "In Å, with z along the outward normal. The atoms with lines are numbered, and the rest of the species and the slab's nearest atoms follow.", "cell_ang": [[10.652, 0.0, 0.0], [0.0, 10.068, 0.0], [0.0, 0.0, 22.0]], "atoms": ["Cl1 0.00 0.00 0.00", "Si2 -0.91 -0.61 -1.78", "C3 -0.89 2.72 -1.80", "H -0.34 2.34 -0.94", "C -0.85 -2.41 -1.84", "Si -0.68 4.50 -2.06", "C -2.56 0.15 -1.93", "Si -2.51 1.87 -2.06", "C 0.04 0.11 -3.32", "Si 0.06 1.97 -3.38", "Si -1.70 -3.02 -3.33", "Si -3.48 -0.51 -3.35", "C -1.73 5.15 -3.40", "Si 0.74 -3.13 -2.08", "C -3.51 2.65 -3.39", "C 0.93 5.20 -1.88", "C -0.84 2.62 -4.91", "Si -0.84 -0.53 -4.90", "C 1.80 2.65 -3.37", "Si 1.81 -0.51 -3.34", "C 2.78 0.18 -1.94", "C -3.47 -2.39 -3.39", "Si -3.49 4.53 -3.36"]}, "run_times": ["the ground state of a slab in VASP, in PBEsol and then r²SCAN, with its answer to a field (114 atoms): 529 s on 16 vCPUs (Intel Xeon).", "the ground state of a slab in VASP, in PBEsol and then r²SCAN and then HSE06 (114 atoms): 853 s on 16 vCPUs (AMD EPYC).", "a core hole of a slab in VASP, in PBEsol and then r²SCAN, 3 runs (114 atoms): 245 to 415 s each on 16 vCPUs (AMD EPYC, Intel Xeon).", "a core hole of a slab in VASP, in PBEsol and then r²SCAN and then HSE06, 3 runs (114 atoms): 638 to 884 s each on 16 vCPUs (AMD EPYC, Intel Xeon)."]}